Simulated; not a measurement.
{"formula": "Ba10Bi3Sb3", "space_group": "P-62m", "property": "Mössbauer parameters", "of": {"nucleus": "121Sb"}, "method": {"name": "r²SCAN+rVV10", "program": "dft", "known_error": "In our tests its isomer shifts missed 16 measured ones by 0.5 mm/s on average, and its quadrupole couplings missed 83 measured ones of various elements, three of them Sb's, by 10% in the median."}, "notes": ["The parameters are for atoms at rest. Velocities are for the γ ray of 37.13 keV. The coupling is eQVzz, for the ground level's tabulated quadrupole moment Q of −543 mb (Stone, IAEA, INDC(NDS)-0833, 2021).", "The hyperfine field rests on the calculated magnetic order, leaves out its orbital and dipolar parts, and isn't given as a value. At Sb in Pd₂MnSb it was 15% too large (Phys. Rev. C 13, OSTI 7362589).", "The isomer shift is against InSb, from the density at the nucleus by a straight line that is fitted to the measured shifts of 16 sites. In our tests that line put InSb itself at +0.47 mm/s, and not at zero. How well it ranks similar crystals hasn't been tested.", "Spin–orbit coupling is left out, which can move the gradients at and beside Bi and Sb. In our tests it moved some heavy elements' by next to nothing, and Bi's in Bi₂Se₃ by over half.", "The gradients are those of the magnetic state, whose order, uneven filling of the orbitals or slight distortion can give a site a gradient or an asymmetry that the structure's symmetry forbids.", "The remaining notes are on the crystal's structure and ground state.", "Without spin–orbit coupling, the gap in r²SCAN+rVV10 of a compound of Pb, Bi or Po can be far wider than the real one, as it is in PbTe and Bi₂Te₃.", "r²SCAN+rVV10 can choose the wrong magnetic order, or give one to a crystal that really has none."], "caution": "The crystal's structure or ground state is in some doubt; see the notes after the results.", "structure": {"cell": {"a": 10.122, "c": 7.797}, "sites": [["Ba", "3f", 0.2548, 0, 0], ["Ba", "3g", 0.7447, 0, 0.5], ["Ba", "4h", "1/3", "2/3", 0.2531], ["Bi", "3f", 0.609, 0, 0], ["Sb", "3g", 0.3903, 0, 0.5]], "relaxed_in": "r²SCAN+rVV10", "starting_structure": "a calculated one from the Alexandria database"}, "values": {"sites": {"Sb": {"isomer_shift_mm_per_s": 1.04, "quadrupole_coupling_mm_per_s": -3.02, "Vzz_1e21_V_per_m2": 6.88, "asymmetry": 0.34, "Vzz_axis": "along c", "contact_hyperfine_field_T": null}}}, "ground_state": {"method": "r²SCAN+rVV10", "program": "dft", "energy_above_hull_meV_per_atom": 1, "magnetic_order": "ferromagnetic", "kind_of_order_is_decided_in_this_method": false}, "notes_on_the_results": {"notes": ["At Sb the calculation gives a contact hyperfine field of +2.1 T, counted as positive along the crystal's net spin moment.", "By Löwdin's projections, Sb's valence shell holds 1.54 s and 3.97 p electrons, of which the p orbital along the axis of Vzz holds 1.31 electrons, and the two across it 1.33 each on average. These counts move charge from anions to cations, so they compare only between sites with like neighbours, and to about 0.03 electron. In our tests an imbalance of under 0.2 electron followed the gradient poorly. In a few test crystals an s electron was worth about −19 mm/s of shift, and a p electron +1.", "The remaining notes are on the crystal's structure and ground state.", "The magnetic order is undecided, since a rougher run with opposed spins, which are slight within the atomic spheres, ended near or below parallel spins and wasn't followed up."]}, "run_times": {"this_property": ["r²SCAN+rVV10 single point with electric field gradients (16 atoms, 80 k-points, spin-polarised): 54 s on 16 vCPUs (AMD EPYC).", "r²SCAN+rVV10 single point (16 atoms, 80 k-points, spin-polarised): 70 s on 16 vCPUs (AMD EPYC).", "Together these used 33 vCPU-minutes."]}}